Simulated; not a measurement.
{"material": "amorphous Si₆₃C₂₃H₁₄ at 2.222 g/cm³", "family": "covalent amorphous films", "design": {"base": "Si", "second": "H", "second_percent": 14, "third": "C", "third_percent": 23, "fourth": null, "fourth_percent": 0, "packing": 94}, "nominal_atomic_percent": {"C": 23.0, "H": 14.0, "Si": 63.0}, "method": "One cell of this glass, which learned potentials quenched from the melt and DFT then relaxed. One cell's values scatter about the glass's. Springs hindered gas molecules from forming while it was hot, and where there is Si they also hinder any O from bonding to C or H. The density is an input. So fast a quench leaves far more dangling bonds than a real film has, and the composition may really crystallise or unmix. VASP then calculated the cells in r²SCAN+rVV10 at one k-point, without spin. A cell counts as relaxed if no force is over 0.15 eV/Å. A learned potential proposes how the ions follow a strain or a field, and directions in which it slides are pinned. That can leave one cell's modulus a fifth too high. The moduli are Voigt's averages, an upper bound. Neighbours are counted within 0.4 Å of the sum of their covalent radii but not across four-membered rings, and their means are over the atoms other than hydrogen. The mean bond length averages each kind of bond's median, and leaves out bonds to hydrogen. The formation energy is from the elements' crystals and molecules, whose runs had their own cutoff and k-meshes, with no correction. The electrons' responses are plain r²SCAN's. The spectrum is of independent electrons on a finer mesh, with the empty bands raised by HSE06's shift. The index is at 633 nm, from ε∞ in a finite field, with that spectrum's dispersion. A defect's absorption can pull a cell's index below √ε∞.", "check_against_measurements": {"summary": "Against measurements on deposited films, at their measured densities, this method's mean error, and its root-mean-square error in a change, were: Young's modulus 15% high and 31% (9 cases, and 4 with no value); index 31% high and 76% (10 cases, and 7 with no value); dielectric constant κ 4% low and 23% (13 cases, and 1 with no value). Over amorphous materials of all sorts, they were 1% high and 2% for 50 bond lengths, and 1% high and 13% for 53 coordination numbers. The index did no better than predicting no change. No formation energy or thermal conductivity was compared.", "properties": {"Young's modulus": {"bar": "missed, with an error in a change of 31%, against a bar of 22% and 143% for predicting no change", "least_change_taken_as_resolved": "37%"}, "dielectric constant κ": {"bar": "missed, with an error in a change of 23%, against a bar of 15% and 40% for predicting no change", "least_change_taken_as_resolved": "27%"}, "mean bond length": {"bar": "missed, with an error in a change of 2.7% among films, against a bar of 2% and 22% for predicting no change", "least_change_taken_as_resolved": "4%"}, "mean coordination number": {"bar": "missed, with an error in a change of 13% (15% among films), against a bar of 10% and 69% for predicting no change", "least_change_taken_as_resolved": "17%"}}, "failed": {"refractive index": "an error in a change of 76%, against a bar of 3.5% and 18% for predicting no change"}}, "atoms_in_the_cell": {"C": 26, "H": 16, "Si": 71}, "density_g_per_cm3": 2.222, "youngs_modulus_gpa": 120.112, "mean_coordination": 3.856, "mean_bond_length_angstrom": 2.158, "formation_energy_ev_per_atom": 0.273, "pressure_gpa": -1.76, "bulk_modulus_gpa": 75.208, "shear_modulus_gpa": 48.675, "hse06_gap_between_levels_at_gamma_ev": 0.322, "failures": ["It gave no response to a field. Its gap in r²SCAN is under 0.25 eV, which is too narrow for a finite field."], "structure_from_the_learned_potential": {"cubic_cell_side_angstrom": 12.018, "positions_angstrom": {"C": [[9.169, 8.808, 9.499], [8.942, 7.133, 0.036], [8.693, 1.638, 1.289], [6.524, 11.995, 2.83], [11.92, 7.429, 9.679], [11.153, 4.378, 0.837], [5.128, 6.814, 10.619], [11.05, 6.409, 9.912], [8.214, 9.806, 6.553], [6.406, 9.758, 11.993], [9.821, 7.332, 5.26], [6.519, 10.503, 3.158], [6.215, 0.841, 11.849], [6.002, 3.854, 10.978], [7.77, 2.256, 9.379], [5.772, 5.927, 1.54], [6.449, 0.552, 6.857], [6.025, 8.792, 8.798], [6.034, 10.239, 4.557], [10.854, 3.015, 10.194], [10.385, 4.919, 6.06], [6.726, 5.364, 4.85], [8.656, 2.498, 0.259], [10.077, 6.127, 5.653], [7.616, 11.199, 9.425], [7.728, 7.928, 3.438]], "H": [[10.92, 4.07, 1.86], [9.74, 7.735, 0.483], [6.538, 4.584, 4.112], [6.884, 4.9, 5.821], [8.123, 11.892, 4.93], [7.044, 0.566, 3.59], [7.671, 2.749, 5.714], [9.524, 1.607, 1.999], [8.467, 7.173, 3.157], [8.929, 6.172, 0.541], [11.122, 5.468, 0.824], [7.991, 7.623, 0.242], [7.261, 7.351, 6.207], [7.667, 5.817, 4.562], [9.054, 4.736, 11.079], [5.495, 0.351, 2.834]], "Si": [[4.743, 0.081, 7.455], [6.299, 2.266, 6.029], [5.474, 8.688, 10.72], [2.636, 11.669, 4.225], [3.895, 10.39, 10.579], [3.287, 1.169, 5.852], [11.276, 8.026, 4.253], [1.694, 2.826, 2.523], [7.116, 11.157, 5.745], [7.888, 5.795, 8.747], [7.748, 9.522, 8.43], [11.775, 3.953, 5.358], [11.45, 1.68, 5.53], [3.994, 1.857, 8.815], [3.197, 6.516, 10.828], [0.361, 2.113, 10.877], [9.593, 4.548, 7.696], [0.923, 3.799, 0.495], [8.171, 10.227, 0.548], [12.001, 11.039, 2.373], [9.239, 7.043, 10.202], [1.67, 1.441, 8.959], [2.618, 9.693, 8.814], [11.344, 4.644, 9.262], [2.079, 6.456, 7.305], [1.638, 9.174, 2.623], [4.428, 1.355, 0.349], [1.356, 2.323, 6.823], [5.055, 3.626, 7.577], [4.05, 2.653, 2.255], [3.394, 10.569, 2.089], [6.152, 11.29, 10.777], [2.81, 11.683, 0.163], [5.743, 5.518, 11.826], [0.715, 0.875, 3.626], [5.786, 6.913, 8.759], [0.805, 6.913, 2.612], [4.855, 9.084, 5.311], [4.282, 3.021, 10.81], [7.385, 0.324, 1.218], [7.665, 0.711, 8.294], [0.952, 11.281, 8.485], [9.91, 10.624, 6.197], [9.916, 3.69, 11.657], [1.354, 4.374, 8.078], [4.399, 5.918, 7.101], [1.348, 4.862, 3.864], [9.624, 2.474, 8.846], [6.001, 7.398, 2.657], [5.527, 9.587, 1.762], [4.535, 2.657, 4.55], [1.762, 7.566, 9.328], [9.128, 10.501, 10.434], [2.225, 5.834, 0.88], [11.02, 8.977, 9.202], [5.207, 6.546, 4.908], [11.821, 9.734, 7.151], [2.541, 9.409, 4.783], [4.209, 4.999, 1.967], [3.658, 4.877, 4.281], [7.156, 2.324, 11.181], [9.91, 0.784, 7.18], [10.301, 10.173, 3.795], [4.689, 9.669, 7.663], [11.469, 10.978, 10.286], [8.207, 9.614, 2.81], [6.726, 3.858, 9.203], [0.405, 11.966, 0.124], [2.431, 4.356, 10.306], [8.126, 8.2, 5.368], [0.982, 8.134, 5.928]]}}, "structure_relaxed_by_dft": {"cubic_cell_side_angstrom": 12.018, "positions_angstrom": {"C": [[9.157, 8.79, 9.498], [8.921, 7.12, 0.054], [8.684, 1.652, 1.289], [6.518, 0.009, 2.838], [11.93, 7.402, 9.672], [11.174, 4.399, 0.816], [5.181, 6.809, 10.596], [11.054, 6.378, 9.929], [8.188, 9.795, 6.547], [6.393, 9.759, 0.009], [9.782, 7.399, 5.366], [6.525, 10.53, 3.157], [6.194, 0.837, 11.836], [5.994, 3.855, 10.962], [7.778, 2.262, 9.359], [5.771, 5.913, 1.545], [6.422, 0.549, 6.859], [5.995, 8.814, 8.784], [6.009, 10.277, 4.567], [10.859, 2.998, 10.209], [10.444, 4.965, 6.058], [6.799, 5.277, 4.813], [8.638, 2.522, 0.256], [10.101, 6.191, 5.707], [7.614, 11.194, 9.429], [7.713, 7.96, 3.439]], "H": [[10.946, 4.131, 1.858], [9.728, 7.715, 0.505], [6.612, 4.447, 4.126], [7.01, 4.885, 5.811], [8.149, 11.92, 4.95], [7.049, 0.597, 3.599], [7.683, 2.725, 5.695], [9.52, 1.641, 2.002], [8.465, 7.202, 3.187], [8.881, 6.164, 0.576], [11.151, 5.494, 0.756], [7.98, 7.646, 0.247], [7.176, 7.328, 6.168], [7.709, 5.762, 4.465], [9.058, 4.751, 11.049], [5.489, 0.388, 2.84]], "Si": [[4.707, 0.114, 7.483], [6.3, 2.266, 6.017], [5.475, 8.699, 10.718], [2.635, 11.664, 4.264], [3.88, 10.373, 10.6], [3.266, 1.188, 5.87], [11.259, 8.012, 4.309], [1.655, 2.813, 2.493], [7.121, 11.177, 5.749], [7.898, 5.8, 8.726], [7.73, 9.519, 8.43], [11.783, 3.961, 5.315], [11.437, 1.683, 5.504], [3.97, 1.899, 8.815], [3.228, 6.533, 10.84], [0.36, 2.068, 10.902], [9.646, 4.563, 7.697], [0.94, 3.783, 0.453], [8.175, 10.239, 0.553], [12.014, 11.007, 2.389], [9.237, 7.018, 10.221], [1.644, 1.437, 8.927], [2.593, 9.691, 8.835], [11.376, 4.631, 9.29], [2.094, 6.439, 7.269], [1.65, 9.154, 2.614], [4.405, 1.361, 0.322], [1.32, 2.338, 6.793], [5.054, 3.641, 7.544], [4.02, 2.635, 2.233], [3.386, 10.581, 2.12], [6.135, 11.282, 10.773], [2.808, 11.67, 0.181], [5.819, 5.527, 11.811], [0.703, 0.851, 3.623], [5.789, 6.932, 8.719], [0.837, 6.878, 2.588], [4.794, 9.18, 5.33], [4.244, 3.05, 10.809], [7.381, 0.339, 1.218], [7.66, 0.706, 8.277], [0.919, 11.274, 8.509], [9.909, 10.608, 6.223], [9.913, 3.702, 11.661], [1.384, 4.375, 8.095], [4.418, 5.969, 7.057], [1.402, 4.853, 3.859], [9.652, 2.442, 8.854], [5.995, 7.402, 2.659], [5.508, 9.595, 1.782], [4.535, 2.616, 4.525], [1.785, 7.544, 9.308], [9.137, 10.497, 10.431], [2.261, 5.838, 0.889], [11.02, 8.942, 9.221], [5.276, 6.459, 4.85], [11.805, 9.71, 7.169], [2.501, 9.394, 4.774], [4.224, 4.98, 1.988], [3.689, 4.833, 4.301], [7.149, 2.321, 11.166], [9.874, 0.805, 7.147], [10.303, 10.175, 3.826], [4.644, 9.716, 7.676], [11.49, 10.923, 10.33], [8.22, 9.646, 2.808], [6.729, 3.866, 9.174], [0.404, 11.941, 0.153], [2.363, 4.404, 10.348], [8.065, 8.209, 5.377], [0.981, 8.111, 5.955]]}}, "run_times": ["melt and quenches on learned NEPs in LAMMPS, and an anneal on PET-MAD-S 1.6, 6 runs (113 to 114 atoms): 3,546 to 5,545 s each on 4 vCPUs (AMD EPYC, Intel Xeon).", "r²SCAN+rVV10 relaxation in VASP, 6 runs (113 to 114 atoms): 397 to 948 s each on 16 vCPUs (AMD EPYC, Intel Xeon).", "r²SCAN response to a field in VASP, with no result, 2 runs: 58 to 70 s each on 16 vCPUs (Intel Xeon).", "r²SCAN+rVV10 elastic constants in VASP, 6 runs (113 to 114 atoms): 725 to 1,796 s each on 16 vCPUs (AMD EPYC, Intel Xeon).", "HSE06 levels in VASP, 4 runs (113 to 114 atoms): 88 to 147 s each on 16 vCPUs (AMD EPYC, Intel Xeon).", "r²SCAN optical spectrum in VASP, 4 runs (113 to 114 atoms): 326 to 613 s each on 16 vCPUs (AMD EPYC, Intel Xeon).", "r²SCAN response to a field in VASP, 2 runs (113 to 114 atoms): 1,040 to 1,189 s each on 16 vCPUs (AMD EPYC, Intel Xeon).", "r²SCAN+rVV10 force constants in VASP, 2 runs (113 to 114 atoms): 672 to 820 s each on 16 vCPUs (AMD EPYC)."]}